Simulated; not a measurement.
{"formula": "MnIrSn", "space_group": "F-43m", "property": "relaxed structure and ground state", "method": {"name": "revPBE+D3", "program": "dft", "in_general": "The crystal is relaxed with density functional theory in a plane-wave PAW code, using revPBE+D3, with spin. That is revPBE, a GGA functional, with the D3(BJ) correction for dispersion forces. DFT starts from a learned potential's guess (PET-MAD or PET-OMat) where that lies near the starting structure, and from the starting structure too where the guess goes far. A few collinear magnetic orders are tried wherever a moment survives, and the relaxation keeps the starting symmetry unless such an order lowers it. All this is at 0 K, for perfectly ordered crystals, without zero-point energy, spin–orbit coupling or a Hubbard U."}, "caution": "Some of these results are doubtful; see the notes after them.", "structure": {"cell": {"a": 6.072}, "sites": [["Mn", "4a", 0, 0, 0], ["Ir", "4c", 0.25, 0.25, 0.25], ["Sn", "4b", 0.5, 0.5, 0.5]], "relaxed_in": "revPBE+D3", "starting_structure": "a calculated one from the Open Quantum Materials Database", "before_relaxation": {"space_group": "F-43m", "cell": {"a": 6.149}, "sites": [["Mn", "4a", 0, 0, 0], ["Ir", "4c", 0.25, 0.25, 0.25], ["Sn", "4b", 0.5, 0.5, 0.5]]}}, "values": {"volume_Å3_per_atom": 18.66, "density_g_per_cm3": 10.85, "formation_energy_eV_per_atom": -0.046, "band_gap_eV": 0.0, "magnetic_order": "antiferromagnetic", "net_spin_moment_μB_per_formula_unit": 0.0, "largest_atomic_spin_moment_μB": 3.46}, "notes_on_the_results": {"notes": ["Relaxed MnIrSn: space group F-43m, 3 atoms in the primitive cell, 18.66 Å³ per atom, 10.85 g/cm³", "Neighbours: Mn has 4 Ir at 2.63 Å and 6 Sn at 3.04 Å. Ir has 4 Mn at 2.63 Å and 4 Sn at 2.63 Å. Sn has 4 Ir at 2.63 Å and 6 Mn at 3.04 Å.", "Formation energy: −0.046 eV per atom, from antiferromagnetic γ-Mn (space group I4/mmm, not its usual form), fcc Ir (space group Fm-3m) and white Sn (space group I4_1/amd; revPBE+D3 puts this form 96 meV per atom lower than grey Sn).", "Magnetism: antiferromagnetic, with no net moment. Spins are opposed in half of the Mn–Mn pairs at 4.29 Å and in all at 6.07 Å. The spins form alternating (111) layers, 3.5 Å apart. The moments within atomic spheres, whose radii are about 0.4 of each atom's shortest bond and so grow with it, are Mn ±3.46, Ir ±0.05 μB.", "This is the lowest state found from six collinear starts. On the structure relaxed from parallel spins, rougher runs with fewer k-points give the states these energies in meV per Mn, by the share of Mn–Mn pairs that are opposed: 2/3 at 4.30 Å and none at 6.08 Å, −162; this order (half at 4.30 Å and all at 6.08 Å), −161; 2/3 at 4.30 Å and 1/3 at 6.08 Å, −160; 7/12 at 4.30 Å and half at 6.08 Å, −143; parallel, 0. With each relaxed and with the full k-points, this state lies 172 meV per Mn below parallel spins. The order that is lowest in the list has no final run to set against this one, so the pattern of the opposed spins is in doubt. The list leaves out further states, from −103 up.", "This order shifts atoms by up to 0.04 Å, which is averaged out in the structure above.", "Band gap (revPBE+D3): none, so it is a metal. The density of states at the Fermi level, averaged over about 0.1 eV, is 0.55 per eV per atom."], "on_the_method": {"caveats": ["The order that is lowest in the list has no final run to set against this one, so the pattern of the opposed spins is in doubt."]}}, "run_times": {"this_calculation": ["The learned potential PET-OMat, first guess at the structure, which DFT may not use (3 atoms): 10 s on 4 vCPUs (AMD EPYC).", "revPBE+D3 single point, 10 runs (spin-polarised): from 3 s (3 atoms, 6×6×6 k-mesh) to 50 s (12 atoms, 128 k-points, light settings) on 4 vCPUs, summing to 3.5 min.", "revPBE+D3 relaxation, 3 runs (spin-polarised): from 5 s (3 atoms, 9×9×9 k-mesh, 5 steps) to 32 s (3 atoms, 16×16×16 k-mesh, 4 steps) on 4 vCPUs, summing to 64 s.", "revPBE+D3 relaxation (6 atoms, 864 k-points, spin-polarised, 3 steps): 9 s on 16 vCPUs (Intel Xeon).", "revPBE+D3 single point with band energies (6 atoms, 864 k-points, bands at 213 k-points, spin-polarised): 22 s on 16 vCPUs (Intel Xeon).", "s-dftd3, D3 dispersion energies at several volumes (3 atoms): 1 s on 4 vCPUs (AMD EPYC).", "Together these used 27 vCPU-minutes."]}}